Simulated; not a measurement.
{"formula": "BiSI", "space_group": "Pnma", "property": "the band gap in the modified Becke–Johnson potential, a semilocal stand-in for a hybrid", "method": {"name": "the mBJ potential, starting from the crystal as relaxed in r²SCAN+rVV10", "program": "VASP 6.6.1", "run_in": "mBJ", "in_general": "Tran and Blaha's potential (2009) is made for gaps. It is self-consistent on the ground state's structure and magnetic order, without spin–orbit coupling. In our tests against measured gaps, it erred by 0.2 eV without bias for 29 common s–p semiconductors, where r²SCAN was 0.55 too low. mBJ averaged 0.7 too low for wide-gap insulators, 0.4 for empty d shells and 1.3 for copper(I). Open d shells can be far off. VASP gives the potential and its levels, and our own scripts find the band edges.", "caveats": ["The authors of mBJ fitted its two parameters to the measured band gaps of 23 solids, and this crystal may have been among them."]}, "structure": {"cell": {"a": 8.578, "b": 4.174, "c": 10.357}, "sites": [["Bi", "4c", 0.1298, 0.25, 0.1232], ["S", "4c", 0.3409, 0.25, 0.4521], ["I", "4c", 0.5094, 0.25, 0.8287]], "relaxed_in": "r²SCAN+rVV10", "starting_structure": "a measured one from the Crystallography Open Database"}, "values": {"band_gap_in_mBJ_in_eV": 2.3, "excess_of_the_least_direct_gap_over_the_band_gap_in_mBJ_in_eV": 0.02}, "notes_on_the_results": {"notes": ["Band gap in mBJ, by VASP, on the structure that r²SCAN+rVV10 gave: 2.30 eV, indirect, from a point near k = (0, 0, 0.42) to a point near k = (0.25, 0, 0.42). At their nearest, the two edges' k-points lie 0.18 Å⁻¹ apart. The least direct gap is 2.31 eV, at a point near k = (0.21, 0, 0.39). Here k is in the reciprocal axes of the conventional cell.", "The potential's strength c, which follows from the cell's mean of |∇ρ|/ρ, is 1.23. Becke and Johnson's own potential has c = 1.", "Band gap in r²SCAN+rVV10 itself, by our DFT code in the ground state: 2.07 eV, indirect, from a point near k = (0, 0, 0.41) to a point near k = (0.25, 0, 0.42)."]}, "run_times": {"this_calculation": ["VASP, mBJ ground state and band-edge search (12 atoms, 36 k-points): 7.4 min on 16 vCPUs (AMD EPYC)."]}}